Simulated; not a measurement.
{"formula": "CsEuMnO3", "space_group": "Cmcm", "property": "electric field gradients and quadrupole couplings", "method": {"name": "r²SCAN+U (U = 1.7 eV on Mn)", "program": "dft", "known_error": "In our tests on 74 crystals, none a known magnet or with a U, 83 quadrupole couplings lay typically 10% from the measured ones, but small ones can be far off, and in four salts with nearly degenerate d orbitals Fe's Mössbauer splittings were mostly 1.6 to 3 times too large."}, "notes": ["The gradients are for atoms at rest. Vzz is the tensor's principal value of largest size. A coupling is the size of eQVzz/h, for the isotope's tabulated quadrupole moment Q (Stone, IAEA, INDC(NDS)-0833, 2021). A site's number counts its element's sites in the structure's order.", "Spin–orbit coupling is left out, which can move the gradients at and beside Eu. In our tests it moved some heavy elements' by next to nothing, and Bi's in Bi₂Se₃ by over half.", "The gradients are those of the magnetic state, whose order, uneven filling of the orbitals or slight distortion can give a site a gradient or an asymmetry that the structure's symmetry forbids. Where it makes a site's atoms differ, the largest is given. An NQR line leaves out the hyperfine field of that order, which would split it.", "The remaining notes are on the crystal's structure and ground state.", "r²SCAN puts Eu's filled 4f levels too high, which narrows the gap of a compound of divalent Eu or closes it, and its volume can be 5% too small. It also binds trivalent Eu too weakly, by about 0.6 eV for each Eu atom beyond its usual error, in our test against measurement.", "Beside the open 4f shell of trivalent Ce, Eu or Yb, the gap in r²SCAN+U usually opens at the 4f levels, and was 4 to 8 times too narrow in our tests on five oxides.", "r²SCAN+U can choose the wrong magnetic order, or give one to a crystal that really has none."], "caution": "Some of these results are doubtful; see the notes after them.", "values": {"sites": {"Cs": {"Vzz_1e21_V_per_m2": 9.29, "asymmetry": 0.03, "isotope": "133Cs", "quadrupole_coupling_size_MHz": 0.77, "highest_NQR_line_MHz": 0.165}, "Eu": {"Vzz_1e21_V_per_m2": null}, "Mn": {"Vzz_1e21_V_per_m2": -8.81, "asymmetry": 0.69, "Vzz_axis": "along c", "isotope": "55Mn", "quadrupole_coupling_size_MHz": 70.3, "highest_NQR_line_MHz": 19.6}, "O1": {"Vzz_1e21_V_per_m2": -3.44, "asymmetry": 0.98, "isotope": "17O", "quadrupole_coupling_size_MHz": 2.13, "highest_NQR_line_MHz": 0.566}, "O2": {"Vzz_1e21_V_per_m2": 2.82, "asymmetry": 0.75, "isotope": "17O", "quadrupole_coupling_size_MHz": 1.74, "highest_NQR_line_MHz": 0.48}}}, "structure": {"cell": {"a": 3.674, "b": 13.323, "c": 9.597}, "sites": [["Cs", "4c", 0, 0.2778, 0.25], ["Eu", "4a", 0, 0, 0], ["Mn", "4c", 0, 0.552, 0.25], ["O", "4c", 0, 0.9749, 0.25], ["O", "8f", 0, 0.3973, 0.5597]], "relaxed_in": "r²SCAN+U (U = 1.7 eV on Mn)", "starting_structure": "a calculated one from the Open Quantum Materials Database"}, "ground_state": {"method": "r²SCAN+U", "program": "dft", "energy_above_hull_meV_per_atom": 58, "magnetic_order": "antiferromagnetic"}, "notes_on_the_results": {"notes": ["In 10²¹ V/m², Vzz comes out as +18.1 (asymmetry 0.54) at Eu. That isn't given as a value, since the f shell isn't half full, and this calculation can't be relied on for which of its orbitals are filled.", "By Löwdin's projections, Mn's d orbitals hold 5.25 electrons, and dxy + dx²−y² − (dxz + dyz)/2 − dz² is 0.00, with z along the axis of Vzz. These counts move charge from anions to cations, so they compare only between sites with like neighbours, and to about 0.03 electron. A positive imbalance makes Vzz more positive, but uneven p orbitals, which aren't counted, often outweigh it.", "Where the asymmetry is near 1, Vzz's sign and axis say little.", "The remaining notes are on the crystal's structure and ground state.", "Its Eu has a moment of about 6 μB, which marks it as trivalent, or nearly so. The real trivalent ion has no moment in its ground state, since its orbital moment, which is left out here, cancels its spin. r²SCAN+U also puts its one empty majority-spin 4f level at or just above the Fermi level, which closes any real gap or makes it far too narrow.", "In its magnetic order, a distortion shifts atoms by up to 0.02 Å, which is averaged out in the structure that is given.", "The electrons with a U may settle in several states, and this is the lowest that a search found in this cell."]}, "run_times": {"this_property": ["r²SCAN+U single point with electric field gradients (24 atoms, 90 k-points, spin-polarised): 74 s on 16 vCPUs (Intel Xeon).", "r²SCAN+U single point (24 atoms, 90 k-points, spin-polarised): 70 s on 16 vCPUs (Intel Xeon).", "Together these used 38 vCPU-minutes."]}}